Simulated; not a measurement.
{"step": "Mo(C6H6)2* → Mo(C6H6)* + C6H6*", "covered_by": "H*, 20 in the cell, or 11.4 a nm²", "abbreviations": {"C6H6": "benzene, C6H6"}, "face": "Mo(110)", "about": "Part of a network of reactions for the thermal atomic layer deposition of Mo on itself. The slab was cut from the crystal at rev-vdW-DF2's lattice (a = 3.149 Å), and is 6.7 Å thick, with its lowest 50% of atoms held. In rev-vdW-DF2's tests of this slab with Cl, CO and an adatom, a finer k-mesh than the energies' moved an energy of adsorption by up to 0.03 eV (1.5%), a wider cell (where the site was the same) by 0.02 eV (0.8%), and more held layers by 0.02 eV (0.9%), where the percentages are of those energies' mean size. ", "method": "Plane-wave PAW DFT in our DFT code. rev-vdW-DF2 made the structures and vibrations, from starts that learned potentials proposed, and r²SCAN+rVV10, optB88-vdW and RPBE are single points on those structures. optB88-vdW is close kin to rev-vdW-DF2, so their agreement shows little. RPBE has no dispersion, so it binds large fragments too weakly, to the slab and to each other. A star marks what is adsorbed. Energies are electronic, with no zero-point energy unless they say so. PET-MAD ran with D3 dispersion. The slab is Mo100, with its lowest 50 atoms held, in a cell of 1.75 nm² by 27.5 Å, with a dipole correction. Its k-mesh is 2×2 shifted for structures and 3×3 for energies, which are extrapolated from a Gaussian smearing of 0.2 eV. Each energy had a search for lower electronic states. rev-vdW-DF2's also tested for a magnet, and the other methods have spin only where it found one. In a bond or a structure the slab's atoms are marked (s) and the layer's (l), and z is from the slab's highest atom under the layer alone. Atoms count as bonded within 1.22 times the sum of their covalent radii plus 0.1 Å, and hollows of different stacking aren't told apart. Wavenumbers are with the slab held still, so by the reduced mass the stretch of a bond to one of its atoms is too low, by up to about half where that atom is much the lighter. The layer is held still too, so the stretch of a heavy atom's bond to one of its light atoms can be several times too low. The layer's copies are spectators, and whatever the equation names is added to them. Every structure has that same count, which stay whole on the slab but are arranged anew, and its energy is taken against the layer alone, as its own search arranged it, which needn't be the lowest way. What is added can squeeze the spectators into the rest of a small cell, which can cost more than on a wide face at this coverage. Only a metal atom that is added, bare or in a complex, may bond to spectators, and not if one of its ligands is their like. Any other bond to one counts as another species, and so as another step. Whether such a layer would form, or last at a process's temperature, isn't tested here. Each reactant and product is at its lowest found, in a cell of its own with the whole layer. But Mo(C6H6)2* was sought by landing the free molecule, so a lower form may lie behind a barrier. A path may pass through such a form, and the values still count from the given one.", "the_layer_alone_in_rev-vdW-DF2": {"copies_by_their_bonds": {"H to 3 Mo": 20}}, "search": "The learned potential PET-MAD began 64 scans, and refined the lowest. DFT tried 3 of its lowest paths, and a lower one may exist. Moves between sites, of the spectators too, are taken to be faster than the step.", "known_errors": ["Against 15 barriers of small molecules on Ru, Rh, Ir and NiAl, derived from measurements (three are those of functionals that match molecular beams, one of them RPBE), the mean absolute error was 0.41 eV (46% of the mean size) in rev-vdW-DF2, 0.50 (55%) in r²SCAN+rVV10, 0.35 (39%) in optB88-vdW and 0.16 (18%) in RPBE. On average rev-vdW-DF2 put the 7 from the gas 0.56 eV (77%) too low, the 5 splittings on the surface 0.29 eV (31%) too low and the 3 recombinations 0.28 eV (22%) too high. In rev-vdW-DF2, 29 differences between them of over 0.2 eV (0.87 on average) were 58% off, and 86% had the right sign. So rev-vdW-DF2 missed our pass mark (0.2 eV and 25%, with differences under 50% off and 85% right in sign). RPBE met it. Trends between faces are barely tested. No measured case had a halogen, a precursor or a large ligand, or was on Mo or a silicide.", "In all 26 whole reactions that were checked against tabulated enthalpies (of metal halides, carbonyls and RuO₄), all four methods put the way from the gaseous precursor to the film too far uphill, by a mean 1.6 to 1.9 eV a molecule (47% to 57% of the mean size). Their spread doesn't show this error, and how it's shared among the steps is unknown.", "That check is of clean faces. Among spectators only two values were checked, water's binding among O on Ru and CO's barrier to burning among O on Rh (with 0.44 of a layer, against the measured 0.5), and the mean absolute error was 0.18 eV (20% of the mean size) in rev-vdW-DF2, 0.33 (37%) in r²SCAN+rVV10, 0.18 (21%) in optB88-vdW and 0.27 (30%) in RPBE. These are too few for a pass.", "A lower arrangement may exist. A fragment that is no step's reactant has seldom had such a start.", "Of 161 random states and tops on covered faces, a search twice as long from another seed found one lower by over 0.1 eV for 29 (18%), by 1.12 eV at most, and only a higher one for 25. It found one for 1 of the 2 that had none.", "In 14 random cases with no spin in the narrower cells, VASP's r²SCAN+rVV10 gave the saddles' heights over their two ends within 0.008 eV of this program's on average (1.0% of their mean size), and 0.04 eV at worst."], "outcome": "The top is a saddle that was converged on DFT's forces, with a negative curvature along its mode. DFT relaxations from its two sides gave the structures before and after it. Those could stop at 0.05 eV/Å, so either may be a shelf and no true minimum. It's the highest point of a path of several stages, not all of which DFT followed. The reactants are still whole on both sides of this saddle, so it only changes how they're bound. ", "top_above_the_reactants_eV": {"covered": {"r²SCAN+rVV10": 1.14, "optB88-vdW": 1.08, "RPBE": 1.24}}, "top_above_the_free_molecule_eV": {"covered": {"r²SCAN+rVV10": -0.75, "optB88-vdW": -0.43, "RPBE": 1.54, "signs": "differ, but only by RPBE's"}}, "rates": {"about": "By transition-state theory, at kT/h over the highest in free energy of the top and the two sides, with no tunnelling, diffusion or count of equivalent paths. Where two fragments meet, a constant is per site, and is to be multiplied by both coverages. The adsorbate's atoms vibrate harmonically on a rigid slab, with imaginary modes and those under 50 cm⁻¹ raised to that, which understates the entropy of what is loosely bound. They leave out the layer's own vibrations and the entropy of its arrangements. The products apart have no energy here, so no rise to them is counted.", "°C": [200, 300, 400], "forward": {"rev-vdW-DF2_zero_point_change_to_the_top_eV": -0.03, "rev-vdW-DF2_prefactor_over_the_top_at_300_°C_per_s": "1.3e+12", "log10_rate_constant_per_s": {"rev-vdW-DF2": [0.5, 2.5, 3.9], "r²SCAN+rVV10": [0.3, 2.4, 3.8], "optB88-vdW": [1.0, 2.9, 4.3], "RPBE": [-0.7, 1.5, 3.1], "range": [1.7, 1.4, 1.2], "range_without_RPBE": [0.7, 0.5, 0.5]}}, "from_the_gas": {"about": "Of an ideal gas that is trapped at every collision, and then either leaves or takes this step, on 15 sites a nm². It assumes a free way to where the path begins, which may be a ready hole in the layer, so the real chance may be orders of magnitude lower.", "collisions_per_site_and_s_at_10_Pa": [5100.0, 4600.0, 4300.0], "log10_chance_per_collision_if_the_way_in_is_free": {"rev-vdW-DF2": [0.0, -0.1, -0.2], "r²SCAN+rVV10": [0.0, 0.0, 0.0], "optB88-vdW": [-0.1, -0.3, -0.7], "RPBE": [-20.1, -17.3, -15.3], "range": [20.1, 17.3, 15.3], "range_without_RPBE": [0.1, 0.3, 0.7]}}}, "in_rev-vdW-DF2": {"apart": {"Mo(C6H6)2*": "C to 1 Mo (×3); C to 2 Mo (×2); C to 3 Mo"}, "along_the_path": {"before": {"eV_against_the_top_on_the_structures_mesh": -0.9, "parting_Mo1–C24_Å": 2.23, "bonded": "C to 1 Mo (×4); C to 2 Mo; C to 3 Mo"}, "top": {"eV_against_the_top_on_the_structures_mesh": 0.0, "parting_Mo1–C24_Å": 2.19, "bonded": "C to 1 Mo (×3); C to 2 Mo (×2); C to 3 Mo"}, "after": {"eV_against_the_top_on_the_structures_mesh": -2.06, "parting_Mo1–C24_Å": 2.31, "bonded": "Mo to 4 Mo; C to 1 Mo (×5); C to 2 Mo; Mo to a spectator's H (×2)"}}, "at_the_top": {"bonds_to_the_slab_Å": {"C2–Mo(s)": [2.23], "C4–Mo(s)": [2.63, 2.65], "C6–Mo(s)": [2.23], "C8–Mo(s)": [2.54, 2.69], "C10–Mo(s)": [2.27], "C12–Mo(s)": [2.44, 2.52, 2.64]}, "own_bonds_Å": {"C2–C4": 1.43, "C4–C6": 1.44, "C6–C8": 1.45, "Mo1–C10": 2.14, "C8–C10": 1.45, "Mo1–H11": 2.14, "C10–H11": 1.16, "Mo1–C12": 2.49, "C2–C12": 1.47, "C10–C12": 1.5, "Mo1–H13": 2.13, "C12–H13": 1.15, "Mo1–C14": 2.21, "Mo1–C16": 2.21, "C14–C16": 1.43, "Mo1–C18": 2.22, "C16–C18": 1.43, "Mo1–C20": 2.22, "C18–C20": 1.43, "Mo1–C22": 2.2, "C20–C22": 1.43, "Mo1–C24": 2.19, "C14–C24": 1.43, "C22–C24": 1.43}, "bader_charge_e": -0.63, "bader_charges_e": {"Mo1": 1.11, "C2": -0.17, "C4": -0.14, "C6": -0.18, "C8": -0.17, "C10": -0.43, "C12": -0.36, "C14": -0.14, "C16": -0.14, "C18": -0.13, "C20": -0.13, "C22": -0.14, "C24": -0.15}, "work_function_eV": {"the_layer_alone": 4.84, "with_it": 4.03}, "wavenumbers_cm-1": "41i 33 46 60 77 88 125 157 182 234 247 353 377 380 389 427 430 481 505 518 568 570 579 606 612 682 700 745 768 778 791 798 822 827 830 838 866 869 904 950 953 970 973 982 990 1076 1108 1109 1109 1113 1130 1261 1271 1293 1326 1335 1360 1389 1394 1397 1404 1444 1447 2307 2490 3021 3052 3054 3064 3078 3085 3089 3091 3100 3108", "to_the_nearest_spectators_Å": ["H11–H(l) 1.78", "H13–H(l) 2.21", "C2–H(l) 2.50"], "structure_Å": "Mo1 0.00 0.00 3.60; C2 -0.20 -3.23 2.30; H3 -1.07 -3.60 2.83; C4 1.01 -3.98 2.30; H5 0.97 -5.02 2.64; C6 2.31 -3.35 2.27; H7 3.16 -3.89 2.71; C8 2.38 -1.91 2.15; H9 3.31 -1.42 2.48; C10 1.16 -1.12 2.20; H11 1.30 -0.01 1.90; C12 -0.13 -1.82 1.91; H13 -1.07 -1.25 2.24; C14 0.56 1.39 5.23; H15 1.57 1.68 5.51; C16 -0.14 2.11 4.22; H17 0.35 2.95 3.71; C18 -1.44 1.68 3.78; H19 -1.93 2.21 2.96; C20 -2.03 0.51 4.34; H21 -2.98 0.15 3.95; C22 -1.33 -0.23 5.35; H23 -1.74 -1.17 5.72; C24 -0.04 0.21 5.78; H25 0.53 -0.40 6.48; Mo(s) -0.36 -3.56 0.10; Mo(s) 2.36 -3.58 0.05; Mo(s) 1.46 -1.03 -0.04; Mo(s) -1.30 -1.01 -0.07; H(l) 1.93 1.56 1.34; H(l) -2.79 -1.96 1.06; H(l) -1.87 -4.55 1.00"}}, "notes": ["The clean face's top is no saddle.", "The two faces' tops are bound in unlike ways, so their difference includes a change of path.", "In RPBE the reactant lies above the free molecule at this structure, so barriers and rates from that state mean little there."], "doubts": ["The barrier to getting through the layer from the gas has no estimate here, and may be what limits this step."], "run_times": ["a search for a fragment's layers with the learned potential PET-MAD (142 atoms): 2,122 s on 16 vCPUs (AMD EPYC).", "anneals by molecular dynamics, and relaxations with a learned potential, and not DFT (120 atoms): 104 s on one shared H100.", "relaxations with a learned potential, and not DFT (120 atoms): 1 s on one shared H100.", "rev-vdW-DF2 relaxation of a slab in our DFT code, 4 runs (120 atoms): 72 to 83 s each on 16 vCPUs (AMD EPYC).", "rev-vdW-DF2 single point on a slab in our DFT code, with a search for lower electronic states, 3 runs (120 atoms): 57 to 734 s each on 16 vCPUs (AMD EPYC).", "a search for a fragment's poses with the learned potential PET-MAD (125 atoms): 539 s on 16 vCPUs (AMD EPYC).", "a search for a step's saddles with the learned potential PET-MAD, 2 runs (125 to 145 atoms): 6,172 to 6,419 s each on 16 vCPUs (AMD EPYC).", "a search for a fragment's poses among spectators with the learned potential PET-MAD (145 atoms): 360 s on 16 vCPUs (AMD EPYC).", "rev-vdW-DF2 search for a saddle and its ends in our DFT code, with the learned potential PET-MAD choosing the steps (145 atoms): 17,347 s on 16 vCPUs (AMD EPYC).", "r²SCAN+rVV10 single point on a slab in our DFT code, with a search for lower electronic states, 2 runs (120 to 145 atoms): 262 to 557 s each on 16 vCPUs (AMD EPYC).", "optB88-vdW single point on a slab in our DFT code, with a search for lower electronic states, 2 runs (120 to 145 atoms): 132 to 216 s each on 16 vCPUs (AMD EPYC).", "RPBE single point on a slab in our DFT code, with a search for lower electronic states, 2 runs (120 to 145 atoms): 77 to 112 s each on 16 vCPUs (AMD EPYC).", "a run of our DFT code that needed more memory (145 atoms): 545 s on 16 vCPUs (AMD EPYC).", "rev-vdW-DF2 single point on a slab in our DFT code, with a search for lower electronic states (145 atoms): 590 s on 32 vCPUs (AMD EPYC).", "rev-vdW-DF2 force constants of an adsorbate by finite differences in our DFT code, 5 runs (145 atoms): 1,516 to 2,139 s each on 16 vCPUs (AMD EPYC)."]}